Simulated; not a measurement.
{"material": "amorphous Al₄₄Ti₃₃Si₁₇La₆ oxide", "nominal_atomic_percent": {"Al": 16.0, "La": 2.18, "O": 63.64, "Si": 6.18, "Ti": 12.0}, "how_its_cells_were_made": "The learned potential PET-MAD-S 1.6 cooled 6 melts of about 100 atoms (starting temperature 3000 to 3700 K) at 67 to 81 K/ps, with its pressure corrected to DFT's, to 45% of their starting temperature, and then to 300 K in a few ps. VASP, in r²SCAN+rVV10 without spin, then relaxed each glass's atoms and volume at 0 K. Springs kept the hot anions from pairing. So fast a quench leaves more disorder than a real glass has, and the composition may really crystallise or unmix.", "cell": "Number 5 of 6. One cell's values scatter about the glass's.", "atoms_in_the_cell": {"Al": 16, "La": 2, "O": 63, "Si": 6, "Ti": 12}, "structure": {"method": "A learned potential's quench, last relaxed in r²SCAN+rVV10 by our DFT code.", "cubic_cell_side_angstrom": 10.512, "positions_angstrom": {"Al": [[0.99, 2.21, 6.92], [5.67, 7.59, 6.93], [0.76, 9.12, 8.5], [0.94, 2.59, 0.7], [3.48, 1.91, 2.19], [6.57, 0.22, 7.13], [3.38, 1.71, 5.36], [0.29, 1.6, 3.95], [4.83, 9.82, 4.68], [7.85, 8.01, 5.51], [1.67, 4.19, 4.84], [8.07, 4.78, 1.47], [6.71, 4.92, 5.9], [2.39, 9.52, 3.55], [9.22, 1.27, 1.55], [9.08, 1.08, 9.29]], "La": [[5.97, 10.14, 0.82], [4.7, 6.62, 2.67]], "O": [[9.69, 2.29, 0.04], [5.2, 7.92, 0.83], [2.49, 9.0, 7.71], [1.85, 2.45, 4.43], [3.48, 4.58, 8.87], [5.03, 0.69, 6.15], [5.77, 4.75, 4.36], [2.77, 6.3, 0.56], [1.69, 8.52, 2.2], [4.46, 8.83, 6.22], [9.56, 7.56, 5.87], [0.18, 2.14, 2.27], [4.32, 2.44, 3.69], [1.75, 3.84, 6.61], [9.95, 7.59, 0.51], [3.24, 0.11, 4.68], [7.21, 6.33, 1.77], [8.59, 1.19, 3.22], [6.23, 10.4, 3.72], [7.82, 1.04, 8.03], [0.7, 10.38, 4.02], [8.03, 3.49, 8.47], [7.89, 8.91, 1.89], [4.93, 1.79, 1.18], [0.34, 5.31, 4.71], [9.35, 7.13, 3.28], [9.88, 9.99, 9.28], [0.26, 9.92, 6.85], [6.88, 7.63, 3.98], [2.55, 1.3, 6.99], [4.06, 8.6, 3.58], [10.21, 10.25, 1.35], [9.1, 4.57, 2.85], [2.02, 6.22, 6.96], [1.7, 8.26, 5.02], [5.22, 7.49, 8.59], [10.17, 2.18, 8.1], [8.04, 3.8, 5.83], [4.3, 6.39, 6.34], [9.95, 4.95, 7.76], [6.86, 9.02, 6.64], [1.11, 4.03, 10.09], [7.43, 8.53, 9.86], [4.64, 4.45, 1.05], [3.16, 4.87, 4.07], [9.1, 4.98, 0.07], [7.03, 6.58, 6.31], [1.63, 8.85, 10.14], [1.64, 1.16, 10.38], [0.18, 7.48, 8.27], [6.66, 5.4, 9.71], [8.62, 9.54, 4.71], [5.72, 2.99, 9.6], [7.06, 3.38, 1.39], [2.81, 0.27, 2.15], [4.09, 3.34, 5.92], [5.18, 10.47, 8.55], [8.04, 0.53, 0.31], [7.5, 1.13, 5.67], [10.2, 2.03, 5.62], [0.84, 5.87, 2.2], [2.5, 3.15, 1.44], [5.79, 4.43, 7.36]], "Si": [[7.87, 7.52, 2.7], [10.15, 5.69, 3.28], [5.63, 3.19, 0.7], [7.71, 0.33, 4.25], [4.43, 3.89, 4.41], [6.55, 4.11, 8.75]], "Ti": [[10.49, 9.21, 5.31], [6.21, 7.18, 9.99], [8.6, 2.39, 6.7], [2.89, 4.58, 0.14], [9.79, 4.01, 9.34], [1.2, 7.27, 1.04], [0.07, 6.36, 6.95], [1.47, 10.21, 0.84], [2.84, 7.74, 6.34], [3.45, 4.82, 7.15], [9.01, 9.06, 0.24], [3.82, 10.39, 7.43]]}}, "density": {"method": "The volume that VASP's r²SCAN+rVV10 gave after the learned potential's quench.", "known_error": "It was 4% from the measured density (root mean square) in 45 oxide glasses and dense films.", "g_per_cm3": 3.52}, "thermal_conductivity": {"method": "Calculated by the harmonic theory of Allen and Feldman, in r²SCAN+rVV10 without spin, by our plane-wave PAW DFT code. That relaxed the cell's atoms again at its volume, to 0.003 eV/Å, and found its force constants by perturbation theory, at 500 eV and Γ. They were interpolated to 4×4×4 wavevectors, with the long-ranged forces of the Born charges. A mode's diffusivity sums its couplings to the others by the heat flux, and we gave that sum's delta function a Gaussian's standard deviation of 1.4 meV, which is four spacings of the lower half of the modes. The modes have Bose–Einstein statistics, and the structure is frozen at every temperature. Anharmonicity, the long free paths of sound waves, any electrons' heat and a film's interfaces are left out.", "known_error": "It usually reads low, and it failed its check on films. For about 55 bulk oxide glasses at room temperature, it gave a median 0.8 of the measured value, and 0.65 to 1.1 for eight in ten. About a quarter of those were measured as diffusivities, which we multiplied by our own heat capacities. For 19 oxide and nitride films the median was 0.8 too, but that range was 0.5 to 1.6, and it predicted the changes between one laboratory's films no better than assuming none. In–Zn and In–Ga–Zn oxides read 0.45 to 0.75, and no oxide of Hf or Zr could be checked. Other temperatures are nearly unchecked, and the cold values can be much lower still, as Si₃N₄'s was at 100 K.", "at_300_k_w_per_m_k": 1.06, "along_x_y_and_z_at_300_k_w_per_m_k": [1.14, 1.05, 0.988], "by_temperature_w_per_m_k": {"100 K": 0.451, "150 K": 0.674, "200 K": 0.842, "250 K": 0.967, "300 K": 1.06, "400 K": 1.18, "500 K": 1.25, "600 K": 1.29}}, "dielectric_response": {"method": "Perturbation theory in r²SCAN+rVV10 by our DFT code, on a shifted 2×2×2 mesh, with the ions' part from the harmonic modes at Γ. One soft mode can dominate that part in a cell.", "known_error": "These weren't themselves checked against measurements. In 356 oxide cells both constants were a median 2% above those of a method in VASP, whose static constant erred by about 25% against measured oxides. That one was 1.6 to 1.8 times too high for five of nine films with much La or Zr, and only 0.4 to 0.6 of the four highest measured constants, those of Nb₂O₅, SrTa₂O₆, LaLuO₃ and a bismuth borate.", "electronic_dielectric_constant": 3.51, "static_dielectric_constant": 16.9, "mean_born_charges_e": {"Al": 3.02, "La": 4.17, "O": -2.03, "Si": 3.35, "Ti": 4.26}}, "run_times": ["r²SCAN+rVV10 relaxation, perturbation theory with a field and Allen–Feldman sums in our DFT code (99 atoms): 438 s on 16 vCPUs (AMD EPYC)."]}